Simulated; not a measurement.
{"formula": "CaNi4As2", "space_group": "R-3m", "property": "electric field gradients and quadrupole couplings", "method": {"name": "r²SCAN", "program": "our DFT code", "known_error": "In our tests on 74 crystals, 83 quadrupole couplings of various elements lay typically 10% from the measured ones, and within 25% four times in five, though small ones can be far off."}, "notes": ["The gradients are for atoms at rest. Vzz is the tensor's principal value of largest size. A coupling is the size of eQVzz/h, for the isotope's tabulated quadrupole moment Q (Stone, IAEA, INDC(NDS)-0833, 2021). A site's number counts its element's sites in the structure's order."], "caution": "Some of these results are doubtful; see the notes after them.", "structure": {"cell": {"a": 3.962, "c": 22.615}, "sites": [["Ca", "3a", 0, 0, 0], ["Ni", "6c", 0, 0, 0.1447], ["Ni", "6c", 0, 0, 0.4435], ["As", "6c", 0, 0, 0.2483]], "relaxed_in": "r²SCAN", "starting_structure": "a calculated one from the Alexandria database"}, "values": {"sites": {"Ca": {"Vzz_1e21_V_per_m2": -0.75, "asymmetry": 0.0, "isotope": "43Ca", "quadrupole_coupling_size_MHz": 0.736, "highest_NQR_line_MHz": 0.158}, "Ni1": {"Vzz_1e21_V_per_m2": 1.64, "asymmetry": 0.0, "isotope": "61Ni", "quadrupole_coupling_size_MHz": 6.44, "highest_NQR_line_MHz": 3.22}, "Ni2": {"Vzz_1e21_V_per_m2": -0.94, "asymmetry": 0.0, "isotope": "61Ni", "quadrupole_coupling_size_MHz": 3.7, "highest_NQR_line_MHz": 1.85}, "As": {"Vzz_1e21_V_per_m2": -6.11, "asymmetry": 0.0, "Vzz_axis": "along c (towards a neighbouring Ni)", "isotope": "75As", "quadrupole_coupling_size_MHz": 45.9, "highest_NQR_line_MHz": 23.0}}}, "ground_state": {"method": "r²SCAN", "program": "our DFT code", "energy_above_hull_meV_per_atom": 38, "magnetic_order": "none"}, "notes_on_the_results": {"notes": ["By Löwdin's projections, As's p orbital along the axis of Vzz holds 1.38 electrons, and the two across it 1.30 each on average. These counts move charge from anions to cations, so they compare only between sites with like neighbours, and to about 0.03 electron. In our tests an imbalance of under 0.2 electron followed the gradient poorly.", "The gradient at Ni1 and Ni2 is less sure than the known error says. In our repeats of gradients over 0.3 × 10²¹ V/m² that passed our other checks, our DFT code's and VASP's sizes differed by over a quarter at 17 of 48 sites of Ni and 12 of 44 of Ir, against 4% of all others.", "At Ca, Ni1 and Ni2, a coarser mesh of k-points may change the gradient by up to a quarter, or by 0.04 × 10²¹ V/m² where it is small.", "The remaining notes are on the crystal's structure and ground state.", "Another structure of this formula, one from OQMD in space group P4_2/mnm, lies 22 meV per atom below the crystal."]}, "run_times": {"this_property": ["Our DFT code, r²SCAN single point with electric field gradients (7 atoms, 4,624 k-points): 13 s on 16 vCPUs (AMD EPYC).", "Our DFT code, r²SCAN single point with electric field gradients (7 atoms, 2,048 k-points): 48 s on 4 vCPUs (Intel Xeon).", "Our DFT code, r²SCAN single point (7 atoms, 1,323 k-points): 17 s on 4 vCPUs (AMD EPYC).", "Together these used 7.8 vCPU-minutes."]}}